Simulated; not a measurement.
{"material": "amorphous NdTaO₄ on GaN", "family": "amorphous insulators on GaN and silicon carbide", "design": {"channel": "GaN", "host": "Ta", "guest": "Nd", "share": 0.5, "nitrogen": 0}, "what": "one periodic stack of amorphous NdTaO₄ and GaN(0001), with two interfaces", "formula": "Ga120Nd17Ta17H18N120O77", "method": "Quenched from the melt with the learned potential PET-MAD, and partly relaxed in r²SCAN (our DFT code) with the channel's inner planes held. The barriers use this stack's line-up, HSE06 edges for the channel, and dielectric-dependent PBE0 edges for the vibrating glass. The channel is two mirrored halves, whose backs are capped with hydrogen and face each other across a gap.", "check_against_measurements": {"summary": "Barriers for holes were compared with 18 photoemission values from three groups, mostly of simple oxides on GaN. A change of insulator within one group's values was 0.63 eV off, against 1.03 eV for predicting no change, but among the metal oxides alone it was hardly better than predicting no change. Barriers for electrons failed the same check (1.6 eV off, no better than no change), and oxynitrides, the interface's own dipole and the other properties are unchecked.", "properties": {"barrier for holes": {"bar": "missed, with an error in a change of 0.63 eV, where 0.5 was allowed and predicting no change gives 1.03", "least_change_taken_as_resolved": "0.65 eV"}}, "failed": {"barrier for electrons": "an error in a change of 1.63 eV, against a bar of 0.50 and 1.60 for predicting no change"}}, "known_limit": "Against 12 measured cases on GaN and SiC, ten of this method's conduction edges were within about 0.8 eV, as often high as low. MgO's was about 3 eV too low, and that of an oxide of Al and Ti 1.5 eV too high. So a change in the barrier for electrons between insulators was no better than predicting none. Where our DFT code holds a lanthanide's 4f shell in the core, it uses pslibrary's PAW files with an added f projector. That projector was set by agreement with VASP, so a repeat in VASP isn't wholly independent.", "caveats": ["The learned potential treated Nd as La. DFT has Nd with its 4f shell in the core, so the edges leave out any 4f levels.", "By our own rule, a cell is partly crystallised if its cations' strongest Bragg peak is over half a perfect crystal's. Glassy ones have 0.15 to 0.4 of it, and some lie between.", "The hybrid's gaps of these glasses can miss those of real films by about 2 eV either way. Silica's is 9.9 eV against a measured 8.9 (Afanas'ev and Stesmans, 2000), and MgO's barriers on GaN are 2.3 eV for holes and 0.1 for electrons, against a measured 1.2 and 2.8 (Supardan and colleagues, 2019)."], "against_photoemission": "This very pair wasn't compared. In the check's Ta₂O₅ on GaN, the insulator's conduction edge over the channel's valence edge is 0.78 eV above one group's measured value, and the barrier for holes is 0.44 eV above one group's measured value. This design may miss by another amount.", "quench_ps": 13.8, "partly_crystallised": false, "strongest_bragg_peak_of_the_cations": 0.192, "barriers_ev": {"electrons": 1.638, "holes": 1.123}, "r2scan_gap_at_one_k_point_ev": 2.403, "largest_force_left_ev_angstrom": 0.42, "structure_from_learned_potential": {"lattice_angstrom": [[9.567, 5.524, 0.0], [-9.567, 5.524, 0.0], [0.0, 0.0, 46.623]], "sites_fractional": [["Ga", 0.9963, 0.504, 0.6011], ["Ga", 0.1668, 0.8327, 0.6005], ["Ga", 0.9999, 0.9976, 0.6025], ["Ga", 0.1696, 0.3292, 0.6007], ["Ga", 0.3297, 0.6634, 0.6014], ["Ga", 0.3342, 0.1641, 0.6002], ["Ga", 0.4998, 0.4972, 0.6014], ["Ga", 0.662, 0.8281, 0.6], ["Ga", 0.4994, 0.997, 0.6014], ["Ga", 0.6663, 0.3318, 0.6021], ["Ga", 0.8281, 0.6634, 0.6012], ["Ga", 0.8397, 0.1717, 0.6044], ["N", 0.1651, 0.6658, 0.5876], ["N", 0.3348, 0.9988, 0.5872], ["N", 0.1653, 0.1615, 0.5875], ["N", 0.3337, 0.4982, 0.5881], ["N", 0.4966, 0.8306, 0.5874], ["N", 0.5003, 0.3305, 0.5874], ["N", 0.6637, 0.6632, 0.587], ["N", 0.8329, 0.9997, 0.5897], ["N", 0.6686, 0.1652, 0.5894], ["N", 0.8291, 0.4977, 0.5874], ["N", 0.9973, 0.8306, 0.5886], ["N", 0.0049, 0.3382, 0.5888], ["Ga", 0.1666, 0.6664, 0.5458], ["Ga", 0.334, 0.0, 0.5456], ["Ga", 0.1664, 0.1657, 0.5457], ["Ga", 0.3337, 0.4999, 0.5461], ["Ga", 0.4993, 0.8331, 0.5458], ["Ga", 0.5005, 0.3331, 0.5459], ["Ga", 0.6662, 0.6658, 0.5456], ["Ga", 0.8337, 0.0007, 0.5468], ["Ga", 0.6673, 0.1667, 0.5468], ["Ga", 0.8325, 0.4995, 0.5458], ["Ga", 0.9995, 0.8331, 0.5462], ["Ga", 0.0005, 0.334, 0.5465], ["N", 0.0, 0.5, 0.5324], ["N", 0.1667, 0.8333, 0.5324], ["N", 0.0, 0.0, 0.5324], ["N", 0.1667, 0.3333, 0.5324], ["N", 0.3333, 0.6667, 0.5324], ["N", 0.3333, 0.1667, 0.5324], ["N", 0.5, 0.5, 0.5324], ["N", 0.6667, 0.8333, 0.5324], ["N", 0.5, 0.0, 0.5324], ["N", 0.6667, 0.3333, 0.5324], ["N", 0.8333, 0.6667, 0.5324], ["N", 0.8333, 0.1667, 0.5324], ["Ga", 0.0, 0.5, 0.4904], ["Ga", 0.1667, 0.8333, 0.4904], ["Ga", 0.0, 0.0, 0.4904], ["Ga", 0.1667, 0.3333, 0.4904], ["Ga", 0.3333, 0.6667, 0.4904], ["Ga", 0.3333, 0.1667, 0.4904], ["Ga", 0.5, 0.5, 0.4904], ["Ga", 0.6667, 0.8333, 0.4904], ["Ga", 0.5, 0.0, 0.4904], ["Ga", 0.6667, 0.3333, 0.4904], ["Ga", 0.8333, 0.6667, 0.4904], ["Ga", 0.8333, 0.1667, 0.4904], ["N", 0.1667, 0.6667, 0.4767], ["N", 0.3333, 1.0, 0.4767], ["N", 0.1667, 0.1667, 0.4767], ["N", 0.3333, 0.5, 0.4767], ["N", 0.5, 0.8333, 0.4767], ["N", 0.5, 0.3333, 0.4767], ["N", 0.6667, 0.6667, 0.4767], ["N", 0.8333, 1.0, 0.4767], ["N", 0.6667, 0.1667, 0.4767], ["N", 0.8333, 0.5, 0.4767], ["N", 0.0, 0.8333, 0.4767], ["N", 1.0, 0.3333, 0.4767], ["Ga", 0.1667, 0.6667, 0.4347], ["Ga", 0.3333, 1.0, 0.4347], ["Ga", 0.1667, 0.1667, 0.4347], ["Ga", 0.3333, 0.5, 0.4347], ["Ga", 0.5, 0.8333, 0.4347], ["Ga", 0.5, 0.3333, 0.4347], ["Ga", 0.6667, 0.6667, 0.4347], ["Ga", 0.8333, 1.0, 0.4347], ["Ga", 0.6667, 0.1667, 0.4347], ["Ga", 0.8333, 0.5, 0.4347], ["Ga", 0.0, 0.8333, 0.4347], ["Ga", 1.0, 0.3333, 0.4347], ["N", 0.0, 0.5, 0.421], ["N", 0.1667, 0.8333, 0.421], ["N", 0.0, 0.0, 0.421], ["N", 0.1667, 0.3333, 0.421], ["N", 0.3333, 0.6667, 0.421], ["N", 0.3333, 0.1667, 0.421], ["N", 0.5, 0.5, 0.421], ["N", 0.6667, 0.8333, 0.421], ["N", 0.5, 0.0, 0.421], ["N", 0.6667, 0.3333, 0.421], ["N", 0.8333, 0.6667, 0.421], ["N", 0.8333, 0.1667, 0.421], ["Ga", 0.0, 0.5, 0.379], ["Ga", 0.1667, 0.8333, 0.379], ["Ga", 0.0, 0.0, 0.379], ["Ga", 0.1667, 0.3333, 0.379], ["Ga", 0.3333, 0.6667, 0.379], ["Ga", 0.3333, 0.1667, 0.379], ["Ga", 0.5, 0.5, 0.379], ["Ga", 0.6667, 0.8333, 0.379], ["Ga", 0.5, 0.0, 0.379], ["Ga", 0.6667, 0.3333, 0.379], ["Ga", 0.8333, 0.6667, 0.379], ["Ga", 0.8333, 0.1667, 0.379], ["N", 0.1667, 0.6667, 0.3652], ["N", 0.3333, 1.0, 0.3652], ["N", 0.1667, 0.1667, 0.3652], ["N", 0.3333, 0.5, 0.3652], ["N", 0.5, 0.8333, 0.3652], ["N", 0.5, 0.3333, 0.3652], ["N", 0.6667, 0.6667, 0.3652], ["N", 0.8333, 1.0, 0.3652], ["N", 0.6667, 0.1667, 0.3652], ["N", 0.8333, 0.5, 0.3652], ["N", 0.0, 0.8333, 0.3652], ["N", 1.0, 0.3333, 0.3652], ["H", 0.3333, 1.0, 0.3434], ["H", 0.1667, 0.1667, 0.3434], ["H", 0.3333, 0.5, 0.3434], ["H", 0.5, 0.8333, 0.3434], ["H", 0.6667, 0.6667, 0.3434], ["H", 0.6667, 0.1667, 0.3434], ["H", 0.8333, 0.5, 0.3434], ["H", 0.0, 0.8333, 0.3434], ["H", 1.0, 0.3333, 0.3434], ["Ga", 0.0005, 0.5088, 0.9997], ["Ga", 0.1676, 0.8362, 0.0007], ["Ga", 0.0054, 0.005, 0.9974], ["Ga", 0.1635, 0.3332, 0.9996], ["Ga", 0.3307, 0.661, 0.9992], ["Ga", 0.3397, 0.1661, 0.9995], ["Ga", 0.4921, 0.4963, 0.0008], ["Ga", 0.6615, 0.8299, 0.9977], ["Ga", 0.4982, 0.9961, 0.0026], ["Ga", 0.6685, 0.3368, 0.0019], ["Ga", 0.8349, 0.6714, 0.9992], ["Ga", 0.8301, 0.1645, 0.0083], ["N", 0.1689, 0.6689, 0.0137], ["N", 0.3331, 0.9987, 0.015], ["N", 0.171, 0.1699, 0.0124], ["N", 0.3275, 0.4965, 0.0147], ["N", 0.4975, 0.8277, 0.0139], ["N", 0.5005, 0.3345, 0.0144], ["N", 0.6638, 0.6648, 0.0125], ["N", 0.8328, 0.9975, 0.0128], ["N", 0.6651, 0.1674, 0.0154], ["N", 0.8342, 0.5048, 0.0141], ["N", 0.9998, 0.8379, 0.0134], ["N", 0.9969, 0.3361, 0.0131], ["Ga", 0.1679, 0.6676, 0.0555], ["Ga", 0.3327, 0.9997, 0.0562], ["Ga", 0.1676, 0.1669, 0.0549], ["Ga", 0.3329, 0.5, 0.056], ["Ga", 0.4996, 0.8316, 0.0556], ["Ga", 0.4994, 0.3334, 0.0559], ["Ga", 0.6665, 0.6663, 0.0549], ["Ga", 0.8334, 0.9968, 0.0559], ["Ga", 0.6649, 0.1669, 0.0573], ["Ga", 0.8338, 0.5014, 0.0558], ["Ga", 1.0, 0.8339, 0.0553], ["Ga", 0.002, 0.3361, 0.0563], ["N", 0.0, 0.5, 0.0694], ["N", 0.1667, 0.8333, 0.0694], ["N", 0.0, 0.0, 0.0694], ["N", 0.1667, 0.3333, 0.0694], ["N", 0.3333, 0.6667, 0.0694], ["N", 0.3333, 0.1667, 0.0694], ["N", 0.5, 0.5, 0.0694], ["N", 0.6667, 0.8333, 0.0694], ["N", 0.5, 0.0, 0.0694], ["N", 0.6667, 0.3333, 0.0694], ["N", 0.8333, 0.6667, 0.0694], ["N", 0.8333, 0.1667, 0.0694], ["Ga", 0.0, 0.5, 0.1114], ["Ga", 0.1667, 0.8333, 0.1114], ["Ga", 0.0, 0.0, 0.1114], ["Ga", 0.1667, 0.3333, 0.1114], ["Ga", 0.3333, 0.6667, 0.1114], ["Ga", 0.3333, 0.1667, 0.1114], ["Ga", 0.5, 0.5, 0.1114], ["Ga", 0.6667, 0.8333, 0.1114], ["Ga", 0.5, 0.0, 0.1114], ["Ga", 0.6667, 0.3333, 0.1114], ["Ga", 0.8333, 0.6667, 0.1114], ["Ga", 0.8333, 0.1667, 0.1114], ["N", 0.1667, 0.6667, 0.1251], ["N", 0.3333, 1.0, 0.1251], ["N", 0.1667, 0.1667, 0.1251], ["N", 0.3333, 0.5, 0.1251], ["N", 0.5, 0.8333, 0.1251], ["N", 0.5, 0.3333, 0.1251], ["N", 0.6667, 0.6667, 0.1251], ["N", 0.8333, 1.0, 0.1251], ["N", 0.6667, 0.1667, 0.1251], ["N", 0.8333, 0.5, 0.1251], ["N", 0.0, 0.8333, 0.1251], ["N", 1.0, 0.3333, 0.1251], ["Ga", 0.1667, 0.6667, 0.1671], ["Ga", 0.3333, 1.0, 0.1671], ["Ga", 0.1667, 0.1667, 0.1671], ["Ga", 0.3333, 0.5, 0.1671], ["Ga", 0.5, 0.8333, 0.1671], ["Ga", 0.5, 0.3333, 0.1671], ["Ga", 0.6667, 0.6667, 0.1671], ["Ga", 0.8333, 1.0, 0.1671], ["Ga", 0.6667, 0.1667, 0.1671], ["Ga", 0.8333, 0.5, 0.1671], ["Ga", 0.0, 0.8333, 0.1671], ["Ga", 1.0, 0.3333, 0.1671], ["N", 0.0, 0.5, 0.1808], ["N", 0.1667, 0.8333, 0.1808], ["N", 0.0, 0.0, 0.1808], ["N", 0.1667, 0.3333, 0.1808], ["N", 0.3333, 0.6667, 0.1808], ["N", 0.3333, 0.1667, 0.1808], ["N", 0.5, 0.5, 0.1808], ["N", 0.6667, 0.8333, 0.1808], ["N", 0.5, 0.0, 0.1808], ["N", 0.6667, 0.3333, 0.1808], ["N", 0.8333, 0.6667, 0.1808], ["N", 0.8333, 0.1667, 0.1808], ["Ga", 0.0, 0.5, 0.2228], ["Ga", 0.1667, 0.8333, 0.2228], ["Ga", 0.0, 0.0, 0.2228], ["Ga", 0.1667, 0.3333, 0.2228], ["Ga", 0.3333, 0.6667, 0.2228], ["Ga", 0.3333, 0.1667, 0.2228], ["Ga", 0.5, 0.5, 0.2228], ["Ga", 0.6667, 0.8333, 0.2228], ["Ga", 0.5, 0.0, 0.2228], ["Ga", 0.6667, 0.3333, 0.2228], ["Ga", 0.8333, 0.6667, 0.2228], ["Ga", 0.8333, 0.1667, 0.2228], ["N", 0.1667, 0.6667, 0.2366], ["N", 0.3333, 1.0, 0.2366], ["N", 0.1667, 0.1667, 0.2366], ["N", 0.3333, 0.5, 0.2366], ["N", 0.5, 0.8333, 0.2366], ["N", 0.5, 0.3333, 0.2366], ["N", 0.6667, 0.6667, 0.2366], ["N", 0.8333, 1.0, 0.2366], ["N", 0.6667, 0.1667, 0.2366], ["N", 0.8333, 0.5, 0.2366], ["N", 0.0, 0.8333, 0.2366], ["N", 1.0, 0.3333, 0.2366], ["H", 0.3333, 1.0, 0.2584], ["H", 0.1667, 0.1667, 0.2584], ["H", 0.3333, 0.5, 0.2584], ["H", 0.5, 0.8333, 0.2584], ["H", 0.6667, 0.6667, 0.2584], ["H", 0.6667, 0.1667, 0.2584], ["H", 0.8333, 0.5, 0.2584], ["H", 0.0, 0.8333, 0.2584], ["H", 1.0, 0.3333, 0.2584], ["Nd", 0.0778, 0.3011, 0.7385], ["O", 0.8082, 0.6546, 0.6406], ["O", 0.2429, 0.494, 0.7721], ["O", 0.0149, 0.0053, 0.6431], ["O", 0.1996, 0.4865, 0.9058], ["Nd", 0.6117, 0.1964, 0.822], ["Ta", 0.8189, 0.4653, 0.8699], ["O", 0.8457, 0.6835, 0.9592], ["O", 0.6507, 0.4978, 0.8796], ["O", 0.3776, 0.4626, 0.8484], ["O", 0.5126, 0.2786, 0.9151], ["O", 0.2702, 0.2978, 0.9151], ["Ta", 0.6934, 0.0832, 0.752], ["O", 0.861, 0.5235, 0.9133], ["O", 0.8246, 0.1788, 0.7239], ["O", 0.4811, 0.1523, 0.6832], ["Ta", 0.4897, 0.7898, 0.6645], ["O", 0.3753, 0.1469, 0.9619], ["O", 0.2444, 0.243, 0.7541], ["O", 0.9051, 0.6746, 0.6923], ["O", 0.1475, 0.5062, 0.8278], ["O", 0.4701, 0.6603, 0.6908], ["O", 0.5271, 0.6207, 0.7591], ["O", 0.1428, 0.3541, 0.9601], ["O", 0.7733, 0.628, 0.7716], ["Nd", 0.8176, 0.8292, 0.6745], ["O", 0.357, 0.8428, 0.6879], ["O", 0.3325, 0.6342, 0.9598], ["O", 0.0163, 0.0334, 0.9585], ["O", 0.8433, 0.8777, 0.792], ["O", 0.6512, 0.4457, 0.6912], ["Nd", 0.8401, 0.9144, 0.928], ["Ta", 0.1346, 0.5621, 0.7906], ["Ta", 0.501, 0.3352, 0.6658], ["O", 0.1848, 0.2104, 0.8143], ["Nd", 0.1324, 0.3092, 0.8621], ["O", 0.0953, 0.9513, 0.8096], ["Ta", 0.2998, 0.4544, 0.9352], ["O", 0.6504, 0.9214, 0.8997], ["O", 0.7015, 0.2628, 0.8726], ["Nd", 0.2253, 0.0682, 0.9215], ["O", 0.4897, 0.9785, 0.6418], ["Nd", 0.379, 0.6915, 0.7338], ["O", 0.4521, 0.4674, 0.9615], ["O", 0.3395, 0.2918, 0.6883], ["Nd", 0.1621, 0.6914, 0.8615], ["O", 0.0039, 0.5417, 0.9609], ["O", 0.5246, 0.0026, 0.9641], ["Nd", 0.3587, 0.1381, 0.7329], ["Nd", 0.7096, 0.1591, 0.6768], ["Nd", 0.1062, 0.4473, 0.6671], ["O", 0.932, 0.15, 0.776], ["Nd", 0.6441, 0.499, 0.9332], ["O", 0.8806, 0.4088, 0.6902], ["Ta", 0.326, 0.9697, 0.6659], ["O", 0.0008, 0.8422, 0.9139], ["O", 0.1637, 0.9113, 0.751], ["O", 0.3724, 0.0498, 0.7909], ["O", 0.0544, 0.1842, 0.6919], ["Nd", 0.7615, 0.4426, 0.7442], ["O", 0.2835, 0.9371, 0.8449], ["Ta", 0.8389, 0.529, 0.6673], ["O", 0.4099, 0.0054, 0.9147], ["Ta", 0.5378, 0.5718, 0.8689], ["O", 0.2761, 0.7507, 0.7749], ["Ta", 0.7162, 0.7634, 0.76], ["O", 0.9763, 0.4407, 0.8735], ["O", 0.7147, 0.175, 0.9226], ["O", 0.6596, 0.8297, 0.9585], ["O", 0.6604, 0.7081, 0.845], ["O", 0.8693, 0.2093, 0.6425], ["Ta", 0.2605, 0.0903, 0.8361], ["O", 0.6704, 0.3298, 0.9627], ["O", 0.161, 0.7114, 0.9111], ["O", 0.6558, 0.9309, 0.6842], ["O", 0.9769, 0.464, 0.7686], ["O", 0.9344, 0.0997, 0.8368], ["O", 0.1557, 0.8385, 0.9611], ["O", 0.9479, 0.6659, 0.8621], ["O", 0.6593, 0.043, 0.8464], ["O", 0.1814, 0.3042, 0.6405], ["Ta", 0.2102, 0.8815, 0.7859], ["O", 0.3233, 0.656, 0.641], ["Nd", 0.4488, 0.822, 0.93], ["O", 0.9836, 0.5366, 0.6405], ["O", 0.1864, 0.5086, 0.7122], ["Ta", 0.5421, 0.1602, 0.9383], ["O", 0.1943, 0.8565, 0.6393], ["O", 0.1994, 0.0137, 0.6866], ["O", 0.7111, 0.2226, 0.777], ["O", 0.0806, 0.7007, 0.808], ["O", 0.4948, 0.4598, 0.6402], ["Nd", 0.3973, 0.3944, 0.7864], ["Ta", 0.7291, 0.0992, 0.8829], ["O", 0.6688, 0.3428, 0.6427], ["Ta", 0.9897, 0.0687, 0.8031], ["O", 0.6433, 0.897, 0.7627], ["Nd", 0.9609, 0.3753, 0.9259], ["O", 0.767, 0.452, 0.8302], ["O", 0.1887, 0.1161, 0.8697], ["O", 0.4354, 0.2482, 0.831], ["O", 0.4912, 0.6047, 0.9068], ["O", 0.5336, 0.0486, 0.7338], ["O", 0.6286, 0.7895, 0.6388], ["Nd", 0.8589, 0.6991, 0.8196], ["O", 0.5376, 0.3364, 0.7572], ["Ta", 0.1621, 0.1565, 0.666], ["Ta", 0.0216, 0.7063, 0.9352], ["O", 0.7865, 0.8099, 0.7245], ["O", 0.3401, 0.1583, 0.6406], ["O", 0.9186, 0.1644, 0.8927]]}, "structure_after_r2scan": {"lattice_angstrom": [[9.567, 5.524, 0.0], [-9.567, 5.524, 0.0], [0.0, 0.0, 46.623]], "sites_fractional": [["Ga", 0.999, 0.5073, 0.6013], ["Ga", 0.1694, 0.8356, 0.6012], ["Ga", 0.0021, 0.0013, 0.6035], ["Ga", 0.1714, 0.3327, 0.601], ["Ga", 0.3338, 0.6678, 0.6025], ["Ga", 0.337, 0.1674, 0.6009], ["Ga", 0.5022, 0.5, 0.6017], ["Ga", 0.6643, 0.8311, 0.6011], ["Ga", 0.502, 0.0012, 0.6018], ["Ga", 0.6685, 0.3345, 0.6024], ["Ga", 0.83, 0.6659, 0.6017], ["Ga", 0.842, 0.1753, 0.6045], ["N", 0.169, 0.6696, 0.5879], ["N", 0.337, 0.0021, 0.5874], ["N", 0.1677, 0.1644, 0.5881], ["N", 0.3362, 0.5017, 0.5885], ["N", 0.4995, 0.8342, 0.588], ["N", 0.5024, 0.3334, 0.5876], ["N", 0.6657, 0.6664, 0.5873], ["N", 0.8353, 0.0024, 0.59], ["N", 0.6708, 0.1683, 0.5892], ["N", 0.8313, 0.5007, 0.5876], ["N", 0.9999, 0.8341, 0.5891], ["N", 0.0074, 0.3416, 0.5886], ["Ga", 0.1673, 0.667, 0.5462], ["Ga", 0.3343, 0.0004, 0.546], ["Ga", 0.1666, 0.1659, 0.5461], ["Ga", 0.334, 0.5006, 0.5464], ["Ga", 0.4996, 0.8334, 0.5462], ["Ga", 0.5007, 0.3334, 0.5461], ["Ga", 0.6664, 0.6663, 0.5459], ["Ga", 0.8339, 0.0009, 0.5472], ["Ga", 0.6674, 0.167, 0.5469], ["Ga", 0.8327, 0.4999, 0.546], ["Ga", 0.9999, 0.8337, 0.5467], ["Ga", 0.0008, 0.3345, 0.5466], ["N", 0.0, 0.5, 0.5324], ["N", 0.1667, 0.8333, 0.5324], ["N", 0.0, 0.0, 0.5324], ["N", 0.1667, 0.3333, 0.5324], ["N", 0.3333, 0.6667, 0.5324], ["N", 0.3333, 0.1667, 0.5324], ["N", 0.5, 0.5, 0.5324], ["N", 0.6667, 0.8333, 0.5324], ["N", 0.5, 0.0, 0.5324], ["N", 0.6667, 0.3333, 0.5324], ["N", 0.8333, 0.6667, 0.5324], ["N", 0.8333, 0.1667, 0.5324], ["Ga", 0.0, 0.5, 0.4904], ["Ga", 0.1667, 0.8333, 0.4904], ["Ga", 0.0, 0.0, 0.4904], ["Ga", 0.1667, 0.3333, 0.4904], ["Ga", 0.3333, 0.6667, 0.4904], ["Ga", 0.3333, 0.1667, 0.4904], ["Ga", 0.5, 0.5, 0.4904], ["Ga", 0.6667, 0.8333, 0.4904], ["Ga", 0.5, 0.0, 0.4904], ["Ga", 0.6667, 0.3333, 0.4904], ["Ga", 0.8333, 0.6667, 0.4904], ["Ga", 0.8333, 0.1667, 0.4904], ["N", 0.1667, 0.6667, 0.4767], ["N", 0.3333, 1.0, 0.4767], ["N", 0.1667, 0.1667, 0.4767], ["N", 0.3333, 0.5, 0.4767], ["N", 0.5, 0.8333, 0.4767], ["N", 0.5, 0.3333, 0.4767], ["N", 0.6667, 0.6667, 0.4767], ["N", 0.8333, 1.0, 0.4767], ["N", 0.6667, 0.1667, 0.4767], ["N", 0.8333, 0.5, 0.4767], ["N", 0.0, 0.8333, 0.4767], ["N", 1.0, 0.3333, 0.4767], ["Ga", 0.1667, 0.6667, 0.4347], ["Ga", 0.3333, 1.0, 0.4347], ["Ga", 0.1667, 0.1667, 0.4347], ["Ga", 0.3333, 0.5, 0.4347], ["Ga", 0.5, 0.8333, 0.4347], ["Ga", 0.5, 0.3333, 0.4347], ["Ga", 0.6667, 0.6667, 0.4347], ["Ga", 0.8333, 1.0, 0.4347], ["Ga", 0.6667, 0.1667, 0.4347], ["Ga", 0.8333, 0.5, 0.4347], ["Ga", 0.0, 0.8333, 0.4347], ["Ga", 1.0, 0.3333, 0.4347], ["N", 0.0, 0.5, 0.421], ["N", 0.1667, 0.8333, 0.421], ["N", 0.0, 0.0, 0.421], ["N", 0.1667, 0.3333, 0.421], ["N", 0.3333, 0.6667, 0.421], ["N", 0.3333, 0.1667, 0.421], ["N", 0.5, 0.5, 0.421], ["N", 0.6667, 0.8333, 0.421], ["N", 0.5, 0.0, 0.421], ["N", 0.6667, 0.3333, 0.421], ["N", 0.8333, 0.6667, 0.421], ["N", 0.8333, 0.1667, 0.421], ["Ga", 0.0, 0.5, 0.379], ["Ga", 0.1667, 0.8333, 0.379], ["Ga", 0.0, 0.0, 0.379], ["Ga", 0.1667, 0.3333, 0.379], ["Ga", 0.3333, 0.6667, 0.379], ["Ga", 0.3333, 0.1667, 0.379], ["Ga", 0.5, 0.5, 0.379], ["Ga", 0.6667, 0.8333, 0.379], ["Ga", 0.5, 0.0, 0.379], ["Ga", 0.6667, 0.3333, 0.379], ["Ga", 0.8333, 0.6667, 0.379], ["Ga", 0.8333, 0.1667, 0.379], ["N", 0.1667, 0.6667, 0.3652], ["N", 0.3333, 1.0, 0.3652], ["N", 0.1667, 0.1667, 0.3652], ["N", 0.3333, 0.5, 0.3652], ["N", 0.5, 0.8333, 0.3652], ["N", 0.5, 0.3333, 0.3652], ["N", 0.6667, 0.6667, 0.3652], ["N", 0.8333, 1.0, 0.3652], ["N", 0.6667, 0.1667, 0.3652], ["N", 0.8333, 0.5, 0.3652], ["N", 0.0, 0.8333, 0.3652], ["N", 1.0, 0.3333, 0.3652], ["H", 0.3333, 1.0, 0.3434], ["H", 0.1667, 0.1667, 0.3434], ["H", 0.3333, 0.5, 0.3434], ["H", 0.5, 0.8333, 0.3434], ["H", 0.6667, 0.6667, 0.3434], ["H", 0.6667, 0.1667, 0.3434], ["H", 0.8333, 0.5, 0.3434], ["H", 0.0, 0.8333, 0.3434], ["H", 1.0, 0.3333, 0.3434], ["Ga", 0.9981, 0.5039, 0.9988], ["Ga", 0.1655, 0.8315, 0.0008], ["Ga", 0.0043, 0.0036, 0.9971], ["Ga", 0.1645, 0.3319, 0.9989], ["Ga", 0.3311, 0.6601, 0.9978], ["Ga", 0.3383, 0.1626, 0.9975], ["Ga", 0.4953, 0.4986, 0.0005], ["Ga", 0.6627, 0.8299, 0.9985], ["Ga", 0.498, 0.9928, 0.0029], ["Ga", 0.6661, 0.3322, 0.9998], ["Ga", 0.8315, 0.6682, 0.9975], ["Ga", 0.8299, 0.1633, 0.0073], ["N", 0.1677, 0.6642, 0.0133], ["N", 0.3321, 0.9965, 0.0144], ["N", 0.1715, 0.1679, 0.0119], ["N", 0.328, 0.496, 0.0141], ["N", 0.4965, 0.8243, 0.0142], ["N", 0.4992, 0.3316, 0.0132], ["N", 0.6658, 0.6653, 0.0129], ["N", 0.8332, 0.9973, 0.0133], ["N", 0.665, 0.1662, 0.0151], ["N", 0.8308, 0.5014, 0.013], ["N", 0.9975, 0.8342, 0.0129], ["N", 0.9975, 0.3339, 0.0129], ["Ga", 0.1678, 0.6667, 0.0551], ["Ga", 0.3324, 0.9998, 0.0558], ["Ga", 0.168, 0.1668, 0.0544], ["Ga", 0.3329, 0.5002, 0.0555], ["Ga", 0.4992, 0.8307, 0.0556], ["Ga", 0.4993, 0.3328, 0.0551], ["Ga", 0.6671, 0.6663, 0.0549], ["Ga", 0.8335, 0.9972, 0.0558], ["Ga", 0.6652, 0.1673, 0.0569], ["Ga", 0.8329, 0.501, 0.055], ["Ga", 0.999, 0.8331, 0.0548], ["Ga", 0.0019, 0.3358, 0.0559], ["N", 0.0, 0.5, 0.0694], ["N", 0.1667, 0.8333, 0.0694], ["N", 0.0, 0.0, 0.0694], ["N", 0.1667, 0.3333, 0.0694], ["N", 0.3333, 0.6667, 0.0694], ["N", 0.3333, 0.1667, 0.0694], ["N", 0.5, 0.5, 0.0694], ["N", 0.6667, 0.8333, 0.0694], ["N", 0.5, 0.0, 0.0694], ["N", 0.6667, 0.3333, 0.0694], ["N", 0.8333, 0.6667, 0.0694], ["N", 0.8333, 0.1667, 0.0694], ["Ga", 0.0, 0.5, 0.1114], ["Ga", 0.1667, 0.8333, 0.1114], ["Ga", 0.0, 0.0, 0.1114], ["Ga", 0.1667, 0.3333, 0.1114], ["Ga", 0.3333, 0.6667, 0.1114], ["Ga", 0.3333, 0.1667, 0.1114], ["Ga", 0.5, 0.5, 0.1114], ["Ga", 0.6667, 0.8333, 0.1114], ["Ga", 0.5, 0.0, 0.1114], ["Ga", 0.6667, 0.3333, 0.1114], ["Ga", 0.8333, 0.6667, 0.1114], ["Ga", 0.8333, 0.1667, 0.1114], ["N", 0.1667, 0.6667, 0.1251], ["N", 0.3333, 1.0, 0.1251], ["N", 0.1667, 0.1667, 0.1251], ["N", 0.3333, 0.5, 0.1251], ["N", 0.5, 0.8333, 0.1251], ["N", 0.5, 0.3333, 0.1251], ["N", 0.6667, 0.6667, 0.1251], ["N", 0.8333, 1.0, 0.1251], ["N", 0.6667, 0.1667, 0.1251], ["N", 0.8333, 0.5, 0.1251], ["N", 0.0, 0.8333, 0.1251], ["N", 1.0, 0.3333, 0.1251], ["Ga", 0.1667, 0.6667, 0.1671], ["Ga", 0.3333, 1.0, 0.1671], ["Ga", 0.1667, 0.1667, 0.1671], ["Ga", 0.3333, 0.5, 0.1671], ["Ga", 0.5, 0.8333, 0.1671], ["Ga", 0.5, 0.3333, 0.1671], ["Ga", 0.6667, 0.6667, 0.1671], ["Ga", 0.8333, 1.0, 0.1671], ["Ga", 0.6667, 0.1667, 0.1671], ["Ga", 0.8333, 0.5, 0.1671], ["Ga", 0.0, 0.8333, 0.1671], ["Ga", 1.0, 0.3333, 0.1671], ["N", 0.0, 0.5, 0.1808], ["N", 0.1667, 0.8333, 0.1808], ["N", 0.0, 0.0, 0.1808], ["N", 0.1667, 0.3333, 0.1808], ["N", 0.3333, 0.6667, 0.1808], ["N", 0.3333, 0.1667, 0.1808], ["N", 0.5, 0.5, 0.1808], ["N", 0.6667, 0.8333, 0.1808], ["N", 0.5, 0.0, 0.1808], ["N", 0.6667, 0.3333, 0.1808], ["N", 0.8333, 0.6667, 0.1808], ["N", 0.8333, 0.1667, 0.1808], ["Ga", 0.0, 0.5, 0.2228], ["Ga", 0.1667, 0.8333, 0.2228], ["Ga", 0.0, 0.0, 0.2228], ["Ga", 0.1667, 0.3333, 0.2228], ["Ga", 0.3333, 0.6667, 0.2228], ["Ga", 0.3333, 0.1667, 0.2228], ["Ga", 0.5, 0.5, 0.2228], ["Ga", 0.6667, 0.8333, 0.2228], ["Ga", 0.5, 0.0, 0.2228], ["Ga", 0.6667, 0.3333, 0.2228], ["Ga", 0.8333, 0.6667, 0.2228], ["Ga", 0.8333, 0.1667, 0.2228], ["N", 0.1667, 0.6667, 0.2366], ["N", 0.3333, 1.0, 0.2366], ["N", 0.1667, 0.1667, 0.2366], ["N", 0.3333, 0.5, 0.2366], ["N", 0.5, 0.8333, 0.2366], ["N", 0.5, 0.3333, 0.2366], ["N", 0.6667, 0.6667, 0.2366], ["N", 0.8333, 1.0, 0.2366], ["N", 0.6667, 0.1667, 0.2366], ["N", 0.8333, 0.5, 0.2366], ["N", 0.0, 0.8333, 0.2366], ["N", 1.0, 0.3333, 0.2366], ["H", 0.3333, 1.0, 0.2584], ["H", 0.1667, 0.1667, 0.2584], ["H", 0.3333, 0.5, 0.2584], ["H", 0.5, 0.8333, 0.2584], ["H", 0.6667, 0.6667, 0.2584], ["H", 0.6667, 0.1667, 0.2584], ["H", 0.8333, 0.5, 0.2584], ["H", 0.0, 0.8333, 0.2584], ["H", 1.0, 0.3333, 0.2584], ["Nd", 0.0612, 0.3134, 0.7393], ["O", 0.81, 0.6588, 0.6409], ["O", 0.2303, 0.5037, 0.7718], ["O", 0.0158, 0.0142, 0.6445], ["O", 0.1942, 0.4535, 0.9034], ["Nd", 0.5817, 0.19, 0.827], ["Ta", 0.809, 0.4675, 0.8684], ["O", 0.8333, 0.6752, 0.9566], ["O", 0.6238, 0.4797, 0.8787], ["O", 0.3656, 0.4691, 0.8468], ["O", 0.502, 0.2314, 0.9088], ["O", 0.3318, 0.3189, 0.9201], ["Ta", 0.6576, 0.0776, 0.7539], ["O", 0.8374, 0.5099, 0.9115], ["O", 0.7793, 0.206, 0.7269], ["O", 0.4876, 0.163, 0.6848], ["Ta", 0.4992, 0.8066, 0.6665], ["O", 0.3684, 0.1357, 0.9597], ["O", 0.2287, 0.259, 0.7521], ["O", 0.9279, 0.6958, 0.6906], ["O", 0.1556, 0.542, 0.8275], ["O", 0.4815, 0.6812, 0.6934], ["O", 0.5137, 0.6148, 0.7591], ["O", 0.1507, 0.3547, 0.9595], ["O", 0.7648, 0.6247, 0.7704], ["Nd", 0.8215, 0.8338, 0.6739], ["O", 0.3628, 0.8542, 0.6883], ["O", 0.3396, 0.6399, 0.958], ["O", 0.0102, 0.0282, 0.9585], ["O", 0.8195, 0.872, 0.7913], ["O", 0.6644, 0.4564, 0.6913], ["Nd", 0.8467, 0.8845, 0.9293], ["Ta", 0.1223, 0.5738, 0.7898], ["Ta", 0.5102, 0.3446, 0.6663], ["O", 0.1461, 0.2133, 0.8139], ["Nd", 0.1144, 0.3335, 0.8566], ["O", 0.0713, 0.9547, 0.812], ["Ta", 0.3064, 0.4588, 0.935], ["O", 0.6952, 0.914, 0.8976], ["O", 0.7241, 0.2665, 0.8698], ["Nd", 0.2436, 0.0749, 0.9139], ["O", 0.4962, 0.9927, 0.6423], ["Nd", 0.3699, 0.6897, 0.7351], ["O", 0.4722, 0.4898, 0.9616], ["O", 0.3457, 0.3026, 0.6884], ["Nd", 0.145, 0.7096, 0.8623], ["O", 0.9853, 0.5223, 0.9602], ["O", 0.5347, 0.9936, 0.9652], ["Nd", 0.345, 0.1554, 0.7312], ["Nd", 0.717, 0.1787, 0.6761], ["Nd", 0.1154, 0.4594, 0.6668], ["O", 0.9078, 0.1418, 0.7735], ["Nd", 0.6086, 0.4511, 0.9296], ["O", 0.8966, 0.4178, 0.6886], ["Ta", 0.3314, 0.9815, 0.6664], ["O", 0.0236, 0.8437, 0.9133], ["O", 0.1624, 0.955, 0.7525], ["O", 0.3457, 0.0185, 0.8029], ["O", 0.0596, 0.2032, 0.693], ["Nd", 0.7407, 0.4222, 0.7497], ["O", 0.2507, 0.9626, 0.8587], ["Ta", 0.8526, 0.5426, 0.6684], ["O", 0.3886, 0.9631, 0.9182], ["Ta", 0.5249, 0.5699, 0.8679], ["O", 0.2447, 0.7545, 0.7702], ["Ta", 0.7032, 0.7575, 0.7581], ["O", 0.9804, 0.4625, 0.8698], ["O", 0.6887, 0.1326, 0.9179], ["O", 0.6676, 0.8329, 0.9595], ["O", 0.6526, 0.7004, 0.8438], ["O", 0.874, 0.2184, 0.6421], ["Ta", 0.2307, 0.0966, 0.8379], ["O", 0.6562, 0.3074, 0.9604], ["O", 0.1226, 0.6566, 0.9105], ["O", 0.668, 0.9528, 0.6836], ["O", 0.9594, 0.4561, 0.7703], ["O", 0.88, 0.1001, 0.8353], ["O", 0.1457, 0.8152, 0.962], ["O", 0.9268, 0.67, 0.861], ["O", 0.5983, 0.0157, 0.8514], ["O", 0.1847, 0.3136, 0.6408], ["Ta", 0.1873, 0.8869, 0.7856], ["O", 0.3329, 0.6658, 0.6422], ["Nd", 0.4931, 0.8246, 0.9296], ["O", 0.9935, 0.5479, 0.6401], ["O", 0.1844, 0.5136, 0.712], ["Ta", 0.5288, 0.1292, 0.9376], ["O", 0.2009, 0.8671, 0.6397], ["O", 0.2027, 0.026, 0.6868], ["O", 0.6796, 0.2027, 0.7831], ["O", 0.0614, 0.7094, 0.8069], ["O", 0.501, 0.4665, 0.6404], ["Nd", 0.3744, 0.3936, 0.7861], ["Ta", 0.7343, 0.0869, 0.88], ["O", 0.6708, 0.3435, 0.6428], ["Ta", 0.9533, 0.0665, 0.8036], ["O", 0.6258, 0.8903, 0.7575], ["Nd", 0.9702, 0.3896, 0.9195], ["O", 0.7415, 0.4504, 0.8293], ["O", 0.1734, 0.1537, 0.8702], ["O", 0.4044, 0.2487, 0.8285], ["O", 0.4868, 0.614, 0.906], ["O", 0.4878, 0.0384, 0.7405], ["O", 0.6366, 0.7996, 0.64], ["Nd", 0.8378, 0.6958, 0.8184], ["O", 0.5157, 0.3294, 0.7599], ["Ta", 0.1649, 0.1692, 0.6673], ["Ta", 0.0131, 0.6936, 0.9359], ["O", 0.777, 0.8014, 0.7226], ["O", 0.3462, 0.1667, 0.6412], ["O", 0.9306, 0.1983, 0.8889]]}, "definitions": "The barrier for holes is the channel's valence edge less the insulator's, and that for electrons is the insulator's conduction edge less the channel's. By our own rule, the glass's valence edge passes over one filled level for every 20 anions, which in oxides usually puts it 0.2 to 0.7 eV under the highest, and with nitrogen can put it further. Its conduction edge passes over up to as many empty levels that are spread over fewer than ten atoms.", "run_times": ["r²SCAN and HSE06 on the channel's crystal in our DFT code (4 atoms): 11 s on 16 vCPUs (Intel Xeon).", "melt, quench and vibrations of the glass with PET-MAD, 6 runs (96 atoms): 1,132 to 1,671 s each on 4 vCPUs (AMD EPYC, Intel Xeon).", "r²SCAN relaxation of the glass in our DFT code, 6 runs (96 atoms): 250 to 911 s each on 16 vCPUs (AMD EPYC, Intel Xeon).", "levels of the glass in our DFT code, once with HSE06 and twice with dielectric-dependent PBE0, 6 runs (96 atoms): 304 to 389 s each on 16 vCPUs (Intel Xeon).", "melt and quench of the insulator on the channel with PET-MAD, 10 runs (279 atoms): 977 to 1,792 s each on 16 vCPUs (AMD EPYC).", "r²SCAN relaxation of the stack in our DFT code, 10 runs (369 atoms): 523 to 951 s each on 16 vCPUs (AMD EPYC, Intel Xeon)."]}